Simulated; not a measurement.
{"formula": "UOs4B4", "space_group": "I4_1/acd", "property": "Mössbauer parameters", "of": {"nucleus": "189Os"}, "method": {"name": "r²SCAN", "program": "dft", "known_error": "These runs use the DFT code's usual PAW data, as the ground state did."}, "notes": ["The parameters are for atoms at rest. Velocities are for the γ ray of 36.2 keV. The coupling is eQVzz, for the ground level's tabulated quadrupole moment Q of +860 mb (Stone, IAEA, INDC(NDS)-0833, 2021).", "The hyperfine field rests on the calculated magnetic order, leaves out its orbital and dipolar parts, which can be as large, and isn't given as a value. It has hardly been tested at this nucleus, and may be several times off.", "The isomer shift is against a source of ¹⁸⁹Ir, from the density at the nucleus by a straight line that is fitted to the measured shifts of 5 sites. So few sites, none of them in an alloy, make the known error itself unsure, and three of them are complex ions, which we calculated in salts of our own choice. We haven't compared this nucleus's calculated couplings with measured ones.", "Spin–orbit coupling is left out, which can move the gradients at and beside U and Os. In our tests it moved some heavy elements' by next to nothing, and Bi's in Bi₂Se₃ by over half.", "The gradients are those of the magnetic state, whose order, uneven filling of the orbitals or slight distortion can give a site a gradient or an asymmetry that the structure's symmetry forbids.", "The remaining notes are on the crystal's structure and ground state.", "A real form can lie above another if it is made at high pressure or temperature. DFT can also misrank two forms, as r²SCAN puts rutile above anatase, and hcp Co above bcc.", "A partly filled 5f shell has several states in r²SCAN, and a calculation can end in one that is up to 0.1 eV per atom above the lowest, with another gap and another ranking of the magnetic orders. In our tests, r²SCAN's volumes for metals with moments on uranium ran from 4% too small to 7% too large.", "DFT can miss strong correlation in the 5f bands of uranium, so the real states at the Fermi level may be quite different.", "r²SCAN can give a metal moments that are too large, or that the real one lacks, and can choose the wrong order."], "caution": "The crystal's structure or ground state is in some doubt; see the notes after the results.", "structure": {"origin_choice": 2, "cell": {"a": 7.524, "c": 15.134}, "sites": [["U", "8b", 0, 0.25, 0.125], ["Os", "32g", 0.1136, 0.1009, 0.4364], ["B", "32g", 0.1451, 0.0821, 0.2931]], "relaxed_in": "r²SCAN", "starting_structure": "a calculated one from the Materials Project"}, "values": {"sites": {"Os": {"isomer_shift_mm_per_s": 0.18, "quadrupole_coupling_mm_per_s": 8.08, "Vzz_1e21_V_per_m2": 11.3, "asymmetry": 0.49, "Vzz_axis": "at 47° to its shortest bond (to B)", "contact_hyperfine_field_T": null}}}, "ground_state": {"method": "r²SCAN", "program": "dft", "energy_above_hull_meV_per_atom": 49, "magnetic_order": "antiferromagnetic"}, "notes_on_the_results": {"notes": ["At Os the calculation gives a contact hyperfine field of size 3.0 T.", "By Löwdin's projections in the DFT code, Os's d orbitals hold 6.87 electrons, and dxy + dx²−y² − (dxz + dyz)/2 − dz² is +0.02, with z along the axis of Vzz. These counts move charge from anions to cations, so they compare only between sites with like neighbours, and to about 0.03 electron. A positive imbalance makes Vzz more positive, but uneven p orbitals, which aren't counted, often outweigh it.", "The remaining notes are on the crystal's structure and ground state.", "Another structure of this formula, one built by analogy with a form of ThOs₄B₄, in space group P4_2/n, lies 39 meV per atom below the crystal.", "The ground state's moments on uranium are the spins alone, without the orbital moments that spin–orbit coupling brings. The real moments on uranium, and their order, may be quite different, and in many such metals they vanish.", "Spin–orbit coupling takes the ground state's density of states at the Fermi level from 0.14 to 0.27 per eV per atom."]}, "run_times": {"this_property": ["r²SCAN single point with electric field gradients (36 atoms, 245 k-points, spin-polarised): 1.8 min on 16 vCPUs (Intel Xeon).", "r²SCAN single point with electric field gradients on a coarser k-mesh as a check (36 atoms, 147 k-points, spin-polarised): 15 min on 4 vCPUs (Intel Xeon).", "r²SCAN single point (36 atoms, 200 k-points, spin-polarised): 1.9 min on 16 vCPUs (Intel Xeon).", "Together these used 2.0 vCPU-hours."]}}